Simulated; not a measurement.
{"film": "Cu", "face": "Cu(111)", "precursor": "Cu(hfac)2", "co_reactants": ["O2", "NH3"], "abbreviations": {"Hhfac": "hexafluoroacetylacetone (enol), C5H2O2F6", "hfac": "hexafluoroacetylacetonate, C5HO2F6"}, "about": "A calculated cycle of thermal atomic layer deposition (ALD), in growth on one face of the film itself, so it says nothing of nucleation on another material. Its values are calculated, and use a measurement only where they say so. The precursor and the process may never have been tried, and volatility wasn't calculated. * marks an adsorbed species, (g) a gas and (s) a solid. Formulas show which atoms are joined, and no multiple bonds.", "caveat": "In rev-vdW-DF2's tests of this slab with Cl, CO and an adatom, a finer k-mesh than the energies' moved an energy of adsorption by up to 0.02 eV (1.4%), a wider cell (where the site was the same) by 0.03 eV (2.2%), and more held layers by 0.04 eV (3.0%), where the percentages are of those energies' mean size.", "series": ["Thermal ALD on Cu(111) with O2 and then NH3, in which the metal's precursor changes", "Thermal ALD on Cu(111) from Cu(hfac)2, in which the co-reactant changes", "Thermal ALD from Cu(hfac)2 and O2 and then NH3, in which the film or its face changes"], "conditions": "Cu(hfac)2 at 10 Pa for 2 s, then O2 at 100 Pa for 10 s, then NH3 at 100 Pa for 10 s, each followed by 5 s in vacuum.", "method": {"slab": "The slab was cut from the crystal at rev-vdW-DF2's lattice (a = 3.608 Å), and is 6.2 Å thick, with its lowest 50% of atoms held.", "dft": "Plane-wave PAW DFT in our DFT code. Each adsorbed fragment and each step was calculated alone on a slab about 11 to 14 Å wide. Learned potentials proposed poses and paths, and rev-vdW-DF2 gave the structures and the adsorbates' harmonic vibrations. r²SCAN+rVV10, optB88-vdW and RPBE are single points on those. optB88-vdW is close kin to rev-vdW-DF2, so their agreement shows little. RPBE has no dispersion, and can leave a molecule unbound on those structures, which acts as a false barrier to its landing, so its kinetics means little for bulky precursors.", "network": "The steps were listed by rule: the loss of each ligand, the scissions of small fragments, chosen transfers of H and of ligands, and the ways to volatile products. A step outside that list may be faster. A metal complex or silane that any of our cycles doses is taken only in the pose in which it lands, even where a step makes it on the face. Some have a form that is lower by 0.2 to about 2 eV, so such a step can be far too slow. A larger ligand breaks down only by the one or two routes that a rough search with the learned potential PET-MAD found easiest, and takes H in one order. That choice matters: for one Ru precursor, adding other cycles' carbon fragments cut the growth 7 to 600 times, and the precursor's own deposition thousands of times.", "rates": "Harmonic transition-state theory, on the adsorbates' own modes less a saddle's lowest, with those under 50 cm⁻¹ raised to that, and ideal gases with their full entropy. There's no tunnelling, and equivalent paths count once. Diffusion and a molecule's landing in its adsorbed state are assumed to have no barrier. An atom joins or leaves a solid, with no barrier, as a bare adatom. On a flat face a lone one usually lies well above the solid, so the last ligand may leave more easily at a real step or island. A metal atom can also do so with one of the face's O, as at a kink, and in a further run with one halogen. Either can give etching, which may or may not be real. Where DFT's layers of a compound film's own elements, or of Al or Zn, gather into islands, atoms also pass straight between those and the solids, which can speed etching as well as growth, though a step's values are a lone adatom's. Other atoms first have to leave theirs.", "simulation": "Our own mean-field rate equations, with 15 sites a nm² and nothing fitted to measurements, ran from the clean face for up to 100 cycles. Residues can go on building up for thousands, so even a growth that isn't marked as still changing may later fall, or stop. By-products never return, one with a metal, Si or B but no C or H leaves no faster than its vapour pressure in that functional allows (where it isn't also a reactant, and the calculated solids and 100 Pa of O2 can make it up; RPBE's is often many powers of ten above the others', and can give false etching), and the face keeps its structure. In a cycle, residues stay on top and block the face, and a solid that their chemical potentials favour is only noted. The precursor was also run by itself, on the steps that all its cycles on this face share, and once more with its metal's carbides, nitrides, oxides and phosphides free to grow and one atomic layer of the film within reach. Any carbon of its own can also become graphite, with no barrier, in a third such run, and in no other. In those three its own O, and its N except on a nitride, are crowded as its other fragments are. No other solid has a surface of its own, so the model can miss the growth of an oxide that ends a real window. The cycles ended sooner only where they repeated exactly, or were very slow to integrate. Any others are marked as still changing if their deposit varied by over 5% plus 0.005 atoms a nm² in the last 30, unless they swing. A swing's mean can depend on the time steps. Bare foreign adatoms that are under 1e-20 a site name no solid, unless the face also holds islands of them, or bare carbon chains.", "crowding": "A fragment's binding weakens as in DFT's layers of it, or of one with the same two or more atoms other than H, and steeply beyond the densest, which a small cell can make too sharp for a large ligand. Any other, and NH3, is raised by the layer's spreading pressure times its van der Waals footprint, and if it's volatile by at most its binding. Any attraction in DFT's layers is left out, unless single atoms gather into islands. A gas with a calculated vapour pressure counts as volatile above 1e-4 Pa, a sharp switch that can itself start or stop the growth. Only this cycle's own layers lend their curves, so another cycle on this face may crowd the same fragment differently. A molecule that may lie on top of the layer takes almost no room, so one that evaporates slowly can pile up past a layer. A metal complex's saddle is raised as its reactants are, and any other by the mean of its two sides. There are no hydrogen bonds between unlike species, so NH3 and H2O are hindered too much. In 5678 of our rev-vdW-DF2 calculations of a fragment or a saddle in a layer of another, made after this rule was chosen, the mean rise was 0.52 eV, and 0.80 eV by this rule, whose mean error was 0.50 eV (77% of the rises' mean size). 40% of those layers were of O, CO, Cl or F, and 75% on pure metals. A full layer can jam, since a step's products need their whole size in it, which can give a false lack of growth. Growth can be very sensitive to those sizes: making one residue 7% smaller cut one cycle's a hundredfold, and giving fragments that differ only in H their own sizes, in place of one, moved some onsets by over 200 K, in several functionals alike. The model also assumes that H crowds only H, that bare metal atoms crowd only each other, that a co-reactant's own O, N, halogen, Si, B, Al or Zn species crowd only each other (but for O beside a halide or oxide precursor), and that all the rest crowd each other. In DFT's layers those groups do crowd each other. The assumption stands in for a real layer's defects and for reactions on top of it, so the groups' amounts can add up to more than a real face holds. One further run has a single group. Where a layer was calculated in two cells, and its lone fragment binds more strongly in the wider one than in the narrower, that gain is left out, as is any smaller repulsion."}, "checks_against_measurements": ["This model missed our pass mark against published processes (70% of each outcome right, and temperatures within 50 K, better than guessing their median and 75% in order). So did an earlier version, whose cases guided its changes. It ran at its own doses, on flat faces, and is fitted to no case, but wasn't built blind to any. Growth counted, self-limited or not, at any temperature that the paper tried, unless one foreign solid stayed favoured. The figures are rev-vdW-DF2's. Its new cases are too few for a pass. Of 6 processes that grew the metal, it grew it in 3, but all of those are just old cases with one more dose. In 6 that grew an oxide or a nitride, it grew no metal, but nothing else either. For 7 precursors, its temperatures of decomposition were a mean 219 K from the published ones (42% of the absolute temperature; +162 K with its sign), or 120 K (23%; +40 K) if their carbon can become graphite, against 85 K for guessing their median. Many of the published ones are only upper bounds, and one is disputed. On the old cases, which are no test of the changes, it grew the metal in 19 of the 24 that did (RPBE in 4, and rev-vdW-DF2 in 2 if every adsorbate crowds every other), and wrongly in 3 of the 11 that didn't. It was off by 78 K (16%; +58 K) in 18 lowest reported temperatures of growth, against 47 K for guessing, and by 267 K (50%; +255 K) in 8 of decomposition, or 126 K (24%; +37 K) with graphite, against 86 K. Temperatures outside 50 to 650 °C count as those ends, and without graphite 9 of the 15 precursors didn't decompose below 650 °C. Most of the processes that grew the metal burn the ligands of Ru, Rh or Ir, and none confirms the model's growth from a chloride, or of a silicide or an aluminide.", "The model also missed our pass mark on published processes for Co, Cu, Ni, Pt, W and four nitrides, with no silicide or aluminide among them. They were listed beforehand, but the model was then changed after runs on closely related cycles, and a few weren't calculated. In rev-vdW-DF2 it grew the metal in 13 of 15 that did (7 if every adsorbate crowds every other, and 4 in RPBE), though two of those were only a Cu precursor's own decomposition. The count stayed at 13 until more of nitrogen's steps were added, which made it 14, but that came after these results had been seen, so the gain is no test. It grew the metal in just 2 of 12 more that had been set aside as poorer tests. It grew a conducting nitride in 2 of 10 that did, and only from 450 °C. Of 28 that gave an oxide, another nitride or nothing, it wrongly grew the conductor in 11 (4 with that crowding), and nothing in 14. With O₂ or O₃ as the only co-reactant, all 12 processes of Co, Cu, Ni and W really gave oxides, but it gave the metal in 7. It was off by a mean 122 K (23% of the absolute temperature; +89 K with its sign) in 11 lowest reported temperatures of growth, most of all on the nitrides, against 79 K for guessing their median. In 11 temperatures of decomposition, many only bounds and none on Cu or Ni, it was off by 264 K (51%; +264 K), or 135 K (26%; +84 K) with graphite, against 66 K. Those figures count as 650 °C the 2 that didn't grow below that, and the 7 that didn't decompose (1 with graphite).", "Against the tabulated enthalpies of 26 whole reactions of 12 precursors (halides, carbonyls and RuO₄), for each molecule of precursor, the mean absolute error was 1.57 eV (47% of the mean size) in rev-vdW-DF2, 1.59 (47%) in r²SCAN+rVV10, 1.94 (57%) in optB88-vdW and 1.76 (52%) in RPBE. Every one was too far uphill in every method, so the methods' spread doesn't show this error. VASP repeated three of them in all but RPBE, and was a further 0.05 to 0.36 eV uphill (2% to 13% of the error). In rev-vdW-DF2, 93 differences between them of over 0.3 eV (5.1 on average) were 15% off, and 95% had the right sign. So rev-vdW-DF2 missed our pass mark (0.5 eV and 15%). For 3 that burn two precursors' ligands, the mean absolute error was 5.53 eV (8.9% of the mean size) in rev-vdW-DF2, 4.46 (7.1%) in r²SCAN+rVV10, 5.67 (9.1%) in optB88-vdW and 4.88 (7.8%) in RPBE. So rev-vdW-DF2 missed our pass mark (the same).", "Against 15 barriers of small molecules on Ru, Rh, Ir and NiAl, derived from measurements (three are those of functionals that match molecular beams, one of them RPBE), the mean absolute error was 0.41 eV (46% of the mean size) in rev-vdW-DF2, 0.50 (55%) in r²SCAN+rVV10, 0.35 (39%) in optB88-vdW and 0.16 (18%) in RPBE. On average rev-vdW-DF2 put the 7 from the gas 0.56 eV (77%) too low, the 5 splittings on the surface 0.29 eV (31%) too low and the 3 recombinations 0.28 eV (22%) too high. In rev-vdW-DF2, 29 differences between them of over 0.2 eV (0.87 on average) were 58% off, and 86% had the right sign. So rev-vdW-DF2 missed our pass mark (0.2 eV and 25%, with differences under 50% off and 85% right in sign). RPBE met it. Trends between faces are barely tested. No measured case had a halogen, a precursor or a large ligand, or was on Mo or a silicide.", "Against 9 binding energies of H, O and small molecules on Ru, Rh and Ir, derived from measurements, the mean absolute error was 0.33 eV (29% of the mean size) in rev-vdW-DF2, 0.49 (43%) in r²SCAN+rVV10, 0.33 (29%) in optB88-vdW and 0.29 (25%) in RPBE. In rev-vdW-DF2, all of them were too strong. RPBE's error is mostly that of NH₃ and two alkanes, which it binds too weakly or not at all. In rev-vdW-DF2, 7 differences between them of over 0.2 eV (0.61 on average) were 25% off, and 100% had the right sign. So rev-vdW-DF2 missed our pass mark (0.2 eV and 25%, with differences under 50% off and 85% right in sign). Trends between faces are barely tested. No measured case had a halogen, a precursor or a large ligand, or was on Mo or a compound."], "this_network": {"fragments": 124, "steps": {"with a saddle": 201, "with an estimated top": 2, "dropped, since a fragment of theirs falls apart by itself": 1}, "layers": 18}, "how_steps_are_given": "All are for the bare face, and count from reactants that lie apart, so crowding changes them. A rate is the constant times each reactant's coverage, and a landing's is for one site at its dose's pressure. The lists of fastest steps rank only scissions, chosen transfers and desorption, and not additions or most other reverse steps, which may be faster.", "cycle": {"simulation": "rev-vdW-DF2's at 400 °C", "outcome": "self-limited growth", "its last cycle's balance for each Cu atom, to two figures, without traces but with side reactions, which an endless supply of gas can make huge": "Cu(hfac)2(g) + 5.1 O2(g) + 4 NH3(g) → Cu(s) + 0.6 Hhfac(g) + 0.21 CF2O(g) + 5.6 CO2(g) + 0.15 C2H2(g) + 1.2 NHNH(g) + 0.12 HCN(g) + 0.74 CO(g) + 0.14 H2(g) + 0.72 N2(g) + 0.88 H2O(g) + 8 HF(g)", "route": "One closed route along that cycle's net flows, for one unit of Cu. Others run beside it, so its net reaction needn't be the balance.", "net": {"reaction": "Cu(hfac)2(g) + 4 O2(g) + 3 NH3(g) → Cu(s) + Hhfac(g) + 5 CO2(g) + 3/2 NHNH(g) + 6 HF(g)", "electronic energy, and free energy at 200, 300 and 400 °C with each gas at 1 bar, in eV": {"rev-vdW-DF2": [-15.42, -19.54, -20.34, -21.14], "r²SCAN+rVV10": [-14.23, -18.36, -19.16, -19.96], "optB88-vdW": [-15.36, -19.48, -20.28, -21.08], "RPBE": [-16.23, -20.35, -21.15, -21.96]}, "by_other_methods": {"about": "Enthalpy at 298 K, partly from measurement. The gases and the solid's free atoms are in each method, in Gaussians, with rev-vdW-DF2's vibrations. The atoms condense by their elements' measured enthalpies of sublimation (CRC Handbook, 2000), and a compound forms from its elements in rev-vdW-DF2. It has no spin–orbit coupling, whose lowering of a heavy atom would put deposition further downhill. No rate or simulation uses it. Against the tabulated enthalpies of 12 reductions of gaseous halides and oxides by H₂, the mean absolute error was 0.46 eV (20% of the mean size) in ωB97M-V, 0.55 (23%) in ωB97M(2) and 0.35 (15%) in CCSD(T). So ωB97M-V missed our pass mark (0.5 eV and 15%). On the 26 reactions by which the slabs' methods were checked, the mean absolute error was 0.72 eV (21% of the mean size) in ωB97M-V, 0.85 (25%) in ωB97M(2) and 0.32 (9.4%) in CCSD(T). On the 3 that burn ligands, the mean absolute error was 1.68 eV (2.7% of the mean size) in ωB97M-V, 1.68 (2.7%) in ωB97M(2) and 0.32 (2.1%) in CCSD(T) (on the 1 that gave a value). No scored case had Rh or Ir.", "enthalpy_at_25_°C_eV": {"ωB97M-V": -15.94, "ωB97M(2)": -16.49}}}, "doses": [{"dose": "Cu(hfac)2", "sum": "Cu(hfac)2(g) → Cu(s) + Hhfac(g) + CF3C(O)CC(CF3)O*", "steps": [{"step": "Cu(hfac)2(g) → Cu(hfac)2*", "rev-vdW-DF2": [-1.65, 0.0, 3.6, 3.5, 3.5], "r²SCAN+rVV10": [-2.08, 0.0, 3.6, 3.5, 3.5], "optB88-vdW": [-2.04, 0.0, 3.6, 3.5, 3.5], "RPBE": [0.42, 0.42, -5.9, -4.9, -4.2]}, {"step": "Cu(hfac)2* → Cu(hfac)* + hfac*", "rev-vdW-DF2": [0.04, 0.1, 11.5, 11.7, 11.9], "r²SCAN+rVV10": [-0.01, 0.11, 11.4, 11.6, 11.8], "optB88-vdW": [0.16, 0.16, 11.6, 11.8, 11.9], "RPBE": [-0.17, 0.04, 12.1, 12.2, 12.3], "bonds_at_the_saddle": "Cu–O 2.46 Å", "log10_prefactor": 12.6}, {"step": "Cu(hfac)* → Cu* + hfac*", "rev-vdW-DF2": [0.62, 0.69, 5.7, 7.0, 7.9], "r²SCAN+rVV10": [0.56, 0.67, 5.9, 7.1, 8.0], "optB88-vdW": [0.59, 0.63, 6.4, 7.5, 8.3], "RPBE": [1.07, 1.07, 1.6, 3.6, 5.0], "bonds_at_the_saddle": "Cu–O 3.89 Å", "log10_prefactor": 13.0}, {"step": "hfac* → CF3C(O)CC(CF3)O* + H*", "rev-vdW-DF2": [0.37, 1.15, 1.7, 3.6, 4.9], "r²SCAN+rVV10": [0.22, 1.15, 1.8, 3.6, 4.9], "optB88-vdW": [0.46, 1.26, 0.6, 2.6, 4.1], "RPBE": [0.62, 1.3, 0.2, 2.3, 3.8], "bonds_at_the_saddle": "C–H 1.70 Å", "log10_prefactor": 13.7}, {"step": "hfac* + H* → Hhfac*", "rev-vdW-DF2": [0.1, 0.88, 4.4, 6.0, 7.1], "r²SCAN+rVV10": [0.54, 1.17, 1.4, 3.5, 5.0], "optB88-vdW": [0.1, 0.91, 4.1, 5.8, 6.9], "RPBE": [-0.38, 0.68, 6.5, 7.8, 8.6], "bonds_at_the_saddle": "O–H 1.37 Å", "log10_prefactor": 13.7}, {"step": "Hhfac* → Hhfac(g)", "rev-vdW-DF2": [0.47, 0.47, 12.9, 13.1, 13.1], "r²SCAN+rVV10": [0.67, 0.67, 10.7, 11.8, 12.5], "optB88-vdW": [0.66, 0.66, 10.8, 11.9, 12.6], "RPBE": [-0.35, 0.0, 13.0, 13.1, 13.1], "log10_prefactor": 17.2}, {"step": "Cu* → Cu(s)", "reaction_energy_eV": {"rev-vdW-DF2": -0.81, "r²SCAN+rVV10": -0.97, "optB88-vdW": -0.76, "RPBE": -0.7}}]}, {"dose": "O2", "sum": "CF3C(O)CC(CF3)O* + 4 O2(g) → 5 CO2(g) + 6 F*", "steps": [{"step": "CF3C(O)CC(CF3)O* → CF2C(O)CC(CF3)O* + F*", "rev-vdW-DF2": [0.59, 0.94, 3.6, 5.3, 6.5], "r²SCAN+rVV10": [0.36, 0.93, 3.6, 5.3, 6.5], "optB88-vdW": [0.58, 0.91, 3.9, 5.5, 6.7], "RPBE": [0.94, 1.16, 1.2, 3.3, 4.8], "bonds_at_the_saddle": "C–F 1.98 Å", "log10_prefactor": 13.5}, {"step": "O2(g) → O2*", "times": "4", "rev-vdW-DF2": [-0.99, 0.0, 5.2, 5.1, 5.1], "r²SCAN+rVV10": [-1.16, 0.0, 5.2, 5.1, 5.1], "optB88-vdW": [-1.06, 0.0, 5.2, 5.1, 5.1], "RPBE": [-0.18, 0.0, 3.2, 3.0, 2.9]}, {"step": "O2* → 2 O*", "times": "4", "rev-vdW-DF2": [-2.51, 0.09, 12.3, 12.4, 12.5], "r²SCAN+rVV10": [-2.81, 0.12, 12.0, 12.2, 12.4], "optB88-vdW": [-2.51, 0.08, 12.4, 12.6, 12.6], "RPBE": [-2.35, 0.13, 11.9, 12.1, 12.3], "bonds_at_the_saddle": "O–O 1.74 Å", "log10_prefactor": 13.3}, {"step": "CF2C(O)CC(CF3)O* + O* → CF3C(O)CC(O)CF2O*", "rev-vdW-DF2": [-1.18, 0.25, 9.9, 10.4, 10.7], "r²SCAN+rVV10": [-1.17, 0.42, 8.1, 8.9, 9.4], "optB88-vdW": [-1.2, 0.21, 10.3, 10.7, 11.0], "RPBE": [-1.24, 0.18, 10.6, 11.0, 11.3], "bonds_at_the_saddle": "C–O 2.35 Å", "log10_prefactor": 12.6}, {"step": "CF3C(O)CC(O)CF2O* → CF3C(O)CC(O)CFO* + F*", "rev-vdW-DF2": [-0.41, 0.25, 10.3, 10.7, 11.0], "r²SCAN+rVV10": [-0.44, 0.23, 10.5, 10.9, 11.2], "optB88-vdW": [-0.45, 0.24, 10.4, 10.8, 11.1], "RPBE": [-0.57, 0.4, 8.7, 9.4, 9.9], "bonds_at_the_saddle": "C–F 1.66 Å", "log10_prefactor": 12.9}, {"step": "CF3C(O)CC(O)CFO* + O* → CF3C(O)CC(O)CF(O)O*", "rev-vdW-DF2": [0.27, 0.63, 5.7, 6.8, 7.6], "r²SCAN+rVV10": [0.13, 0.69, 5.0, 6.3, 7.1], "optB88-vdW": [0.31, 0.63, 5.7, 6.8, 7.6], "RPBE": [0.66, 0.75, 4.4, 5.7, 6.7], "bonds_at_the_saddle": "C–O 1.79 Å", "log10_prefactor": 12.3}, {"step": "CF3C(O)CC(O)CF(O)O* → CF3C(O)CCO* + OCFO*", "rev-vdW-DF2": [-1.28, 0.5, 8.4, 9.3, 9.9], "r²SCAN+rVV10": [-1.02, 0.68, 6.4, 7.7, 8.5], "optB88-vdW": [-1.33, 0.48, 8.6, 9.5, 10.1], "RPBE": [-2.13, 0.33, 10.2, 10.8, 11.2], "bonds_at_the_saddle": "C–C 1.93 Å", "log10_prefactor": 13.6}, {"step": "CF3C(O)CCO* + O* → CF3C(O)CC(O)O*", "rev-vdW-DF2": [-0.22, 0.32, 8.9, 9.4, 9.8], "r²SCAN+rVV10": [-0.28, 0.38, 8.2, 8.9, 9.4], "optB88-vdW": [-0.17, 0.34, 8.7, 9.3, 9.7], "RPBE": [0.05, 0.45, 7.5, 8.3, 8.9], "bonds_at_the_saddle": "C–O 2.00 Å", "log10_prefactor": 12.3}, {"step": "CF3C(O)CC(O)O* → CF2C(O)CC(O)O* + F*", "rev-vdW-DF2": [0.66, 4.4, 6.0, 7.0], "r²SCAN+rVV10": [0.55, 0.81, 4.7, 6.2, 7.2], "optB88-vdW": [0.64, 0.81, 4.8, 6.3, 7.3], "RPBE": [0.8, 1.04, 2.3, 4.2, 5.5], "bonds_at_the_saddle": "C–F 2.01 Å", "log10_prefactor": 13.4}, {"step": "CF2C(O)CC(O)O* + O* → OC(O)CC(O)CF2O*", "rev-vdW-DF2": [-1.15, 0.19, 10.3, 10.7, 10.9], "r²SCAN+rVV10": [-1.24, 0.23, 9.9, 10.3, 10.6], "optB88-vdW": [-1.13, 0.16, 10.6, 10.9, 11.1], "RPBE": [-0.99, 0.3, 9.1, 9.7, 10.1], "bonds_at_the_saddle": "C–O 2.36 Å", "log10_prefactor": 12.3}, {"step": "OC(O)CC(O)CF2O* → OC(O)CC(O)CFO* + F*", "rev-vdW-DF2": [-0.55, 0.12, 11.5, 11.7, 11.8], "r²SCAN+rVV10": [-0.43, 0.14, 11.2, 11.5, 11.7], "optB88-vdW": [-0.63, 0.09, 11.7, 11.9, 12.0], "RPBE": [-1.02, 0.16, 11.0, 11.3, 11.5], "bonds_at_the_saddle": "C–F 1.60 Å", "log10_prefactor": 12.7}, {"step": "OC(O)CC(O)CFO* → OC(O)CC(O)CO* + F*", "rev-vdW-DF2": [0.56, 1.4, 3.5, 5.1], "r²SCAN+rVV10": [0.39, 1.26, 1.0, 3.2, 4.8], "optB88-vdW": [0.53, 1.19, 1.7, 3.8, 5.3], "RPBE": [0.75, 1.4, -0.5, 2.0, 3.8], "bonds_at_the_saddle": "C–F 1.68 Å", "log10_prefactor": 14.3}, {"step": "OC(O)CC(O)CO* + O* → OC(O)C(O)CC(O)O*", "rev-vdW-DF2": [-0.91, 0.42, 7.7, 8.5, 9.1], "r²SCAN+rVV10": [-1.04, 0.36, 8.3, 9.0, 9.5], "optB88-vdW": [-0.87, 0.4, 8.0, 8.7, 9.2], "RPBE": [-0.66, 0.72, 4.5, 5.9, 6.8], "bonds_at_the_saddle": "C–O 2.28 Å", "log10_prefactor": 12.2}, {"step": "OC(O)C(O)CC(O)O* → CC(O)C(O)O* + CO2*", "rev-vdW-DF2": [0.2, 0.71, 6.2, 7.5, 8.5], "r²SCAN+rVV10": [0.5, 0.86, 4.6, 6.2, 7.3], "optB88-vdW": [0.16, 0.69, 6.4, 7.7, 8.6], "RPBE": [-0.57, 0.5, 8.5, 9.4, 10.0], "bonds_at_the_saddle": "C–C 2.07 Å", "log10_prefactor": 13.8}, {"step": "CC(O)C(O)O* → CCO* + CO2*", "rev-vdW-DF2": [-1.55, 0.09, 12.7, 12.8, 13.0], "r²SCAN+rVV10": [-1.41, 0.11, 12.4, 12.6, 12.8], "optB88-vdW": [-1.6, 0.09, 12.7, 12.8, 12.9], "RPBE": [-2.22, 0.06, 13.0, 13.1, 13.1], "bonds_at_the_saddle": "C–C 1.80 Å", "log10_prefactor": 13.6}, {"step": "OCFO* → CO2* + F*", "rev-vdW-DF2": [-0.13, 0.54, 8.1, 9.1, 9.8], "r²SCAN+rVV10": [-0.1, 0.59, 7.6, 8.7, 9.5], "optB88-vdW": [-0.19, 0.51, 8.5, 9.4, 10.1], "RPBE": [-0.41, 0.51, 8.5, 9.4, 10.0], "bonds_at_the_saddle": "C–F 1.62 Å", "log10_prefactor": 13.9}, {"step": "CCO* + O* → CC(O)O*", "rev-vdW-DF2": [0.86, 1.18, 0.2, 2.4, 3.9], "r²SCAN+rVV10": [1.08, 1.3, -1.1, 1.3, 3.0], "optB88-vdW": [0.9, 1.21, -0.1, 2.1, 3.6], "RPBE": [0.78, 1.28, -0.9, 1.5, 3.1], "bonds_at_the_saddle": "C–O 1.79 Å", "log10_prefactor": 12.8}, {"step": "CC(O)O* → CO2* + C*", "rev-vdW-DF2": [0.43, 0.76, 5.6, 7.0, 8.0], "r²SCAN+rVV10": [0.47, 0.78, 5.4, 6.9, 7.9], "optB88-vdW": [0.41, 0.75, 5.7, 7.1, 8.1], "RPBE": [0.1, 0.69, 6.3, 7.6, 8.5], "bonds_at_the_saddle": "C–C 2.13 Å", "log10_prefactor": 13.7}, {"step": "C* + O* → CO*", "rev-vdW-DF2": [-2.74, 0.99, 3.0, 4.8, 6.1], "r²SCAN+rVV10": [-2.49, 1.15, 1.2, 3.3, 4.8], "optB88-vdW": [-2.74, 0.99, 3.0, 4.8, 6.1], "RPBE": [-3.07, 0.97, 3.2, 5.0, 6.2], "bonds_at_the_saddle": "C–O 2.02 Å", "log10_prefactor": 13.5}, {"step": "CO* + O* → CO2*", "rev-vdW-DF2": [-0.66, 0.68, 6.0, 7.2, 8.1], "r²SCAN+rVV10": [-0.32, 0.81, 4.6, 6.1, 7.1], "optB88-vdW": [-0.69, 0.65, 6.3, 7.5, 8.3], "RPBE": [-1.24, 0.62, 6.6, 7.7, 8.6], "bonds_at_the_saddle": "C–O 1.73 Å", "log10_prefactor": 13.2}, {"step": "CO2* → CO2(g)", "times": "5", "rev-vdW-DF2": [0.14, 0.14, 12.6, 12.7, 12.8], "r²SCAN+rVV10": [0.21, 0.21, 11.9, 12.1, 12.2], "optB88-vdW": [0.19, 0.19, 12.1, 12.3, 12.4], "RPBE": [-0.08, 0.0, 13.0, 13.1, 13.1], "log10_prefactor": 14.0}]}, {"dose": "NH3", "sum": "3 NH3(g) + 6 F* → 3/2 NHNH(g) + 6 HF(g)", "steps": [{"step": "NH3(g) → NH3*", "times": "3", "rev-vdW-DF2": [-0.68, 0.0, 5.3, 5.2, 5.2], "r²SCAN+rVV10": [-0.82, 0.0, 5.3, 5.2, 5.2], "optB88-vdW": [-0.68, 0.0, 5.3, 5.2, 5.2], "RPBE": [-0.22, 0.0, 4.7, 4.6, 4.5]}, {"step": "NHNH* → NHNH(g)", "times": "3/2", "rev-vdW-DF2": [0.96, 0.96, 7.1, 8.8, 9.9], "r²SCAN+rVV10": [1.34, 1.34, 3.1, 5.4, 7.0], "optB88-vdW": [0.91, 0.91, 7.7, 9.2, 10.2], "RPBE": [0.1, 0.1, 13.0, 13.1, 13.1], "log10_prefactor": 17.2}, {"step": "NH3* + O* → NH2* + OH*", "times": "3", "rev-vdW-DF2": [-0.02, 0.52, 8.2, 9.1, 9.7], "r²SCAN+rVV10": [-0.14, 0.48, 8.6, 9.3, 9.9], "optB88-vdW": [-0.01, 0.5, 8.4, 9.2, 9.8], "RPBE": [0.13, 0.55, 7.8, 8.7, 9.4], "bonds_at_the_saddle": "N–H 2.49 Å, H–O 0.98 Å", "log10_prefactor": 13.6}, {"step": "OH* + F* → HF* + O*", "times": "6", "rev-vdW-DF2": [0.8, 0.8, 6.6, 8.1, 9.0], "r²SCAN+rVV10": [1.12, 1.12, 3.2, 5.3, 6.8], "optB88-vdW": [0.83, 0.83, 6.3, 7.9, 8.8], "RPBE": [0.46, 0.47, 8.9, 9.6, 10.1], "bonds_at_the_saddle": "F–H 1.16 Å, H–O 1.22 Å", "log10_prefactor": 15.1}, {"step": "NH2* + O* → NH* + OH*", "times": "3", "rev-vdW-DF2": [-0.15, 0.73, 6.7, 7.8, 8.5], "r²SCAN+rVV10": [-0.21, 0.75, 6.5, 7.6, 8.4], "optB88-vdW": [-0.13, 0.78, 6.1, 7.3, 8.2], "RPBE": [-0.05, 0.82, 5.8, 7.0, 7.9], "bonds_at_the_saddle": "N–H 1.33 Å, H–O 1.22 Å", "log10_prefactor": 14.2}, {"step": "2 NH* → NHNH*", "times": "3/2", "rev-vdW-DF2": [0.92, 1.63, -4.0, -1.0, 1.2], "r²SCAN+rVV10": [1.15, 1.78, -5.6, -2.3, 0.1], "optB88-vdW": [0.95, 1.64, -4.1, -1.0, 1.1], "RPBE": [0.79, 1.65, -4.2, -1.2, 1.0], "bonds_at_the_saddle": "N–N 1.88 Å", "log10_prefactor": 13.4}, {"step": "HF* → HF(g)", "times": "6", "rev-vdW-DF2": [0.15, 0.15, 11.9, 12.1, 12.2], "r²SCAN+rVV10": [0.2, 0.2, 11.4, 11.6, 11.8], "optB88-vdW": [0.17, 0.17, 11.7, 11.9, 12.0], "RPBE": [0.02, 0.02, 13.0, 13.1, 13.1], "log10_prefactor": 13.4}]}]}, "competing_reactions": {"fastest_steps_of_each_reactant_and_ligand": {"Cu(hfac)2*": [{"step": "Cu(hfac)2* → Cu(hfac)* + hfac*", "values": "as above"}, {"step": "Cu(hfac)2* + O* → Cu(CF3C(O)CC(CF3)O)(hfac)* + OH*", "rev-vdW-DF2": [-0.21, 0.78, 6.2, 7.3, 8.2], "r²SCAN+rVV10": [-0.43, 0.73, 6.7, 7.8, 8.6], "optB88-vdW": [-0.12, 0.82, 5.8, 7.0, 7.9], "RPBE": [0.36, 1.37, -0.1, 2.2, 3.8], "bonds_at_the_saddle": "C–H 1.42 Å, H–O 1.24 Å", "log10_prefactor": 14.2}, {"step": "Cu(hfac)2* + H* → Cu(hfac)* + Hhfac*", "rev-vdW-DF2": [0.15, 5.1, 6.6, 7.7], "r²SCAN+rVV10": [0.53, 1.07, 2.7, 4.6, 6.0], "optB88-vdW": [0.25, 0.87, 4.8, 6.3, 7.4], "RPBE": [-0.54, 0.67, 6.9, 8.1, 8.9], "bonds_at_the_saddle": "Cu–O 2.40 Å, O–H 1.35 Å", "log10_prefactor": 14.0}, {"step": "Cu(hfac)2* → Cu(hfac)2(g)", "rev-vdW-DF2": [1.65, 1.65, 0.3, 3.3, 5.3], "r²SCAN+rVV10": [2.08, 2.08, -4.2, -0.5, 2.1], "optB88-vdW": [2.04, 2.04, -3.8, -0.1, 2.4], "RPBE": [-0.42, 0.0, 13.0, 13.1, 13.1], "log10_prefactor": 17.8}], "O2*": [{"step": "O2* → 2 O*", "values": "as above"}, {"step": "O2* → O2(g)", "rev-vdW-DF2": [0.99, 0.99, 6.3, 8.0, 9.2], "r²SCAN+rVV10": [1.16, 1.16, 4.5, 6.6, 8.0], "optB88-vdW": [1.06, 1.06, 5.6, 7.4, 8.7], "RPBE": [0.18, 0.18, 13.0, 13.1, 13.1], "log10_prefactor": 16.8}], "NH3*": [{"step": "NH3* → NH3(g)", "rev-vdW-DF2": [0.68, 0.68, 8.7, 9.7, 10.4], "r²SCAN+rVV10": [0.82, 0.82, 7.1, 8.4, 9.3], "optB88-vdW": [0.68, 0.68, 8.6, 9.6, 10.3], "RPBE": [0.22, 0.22, 13.0, 13.1, 13.1], "log10_prefactor": 15.6}, {"step": "NH3* + N* → NH2* + NH*", "rev-vdW-DF2": [-0.7, 0.43, 8.9, 9.4, 9.7], "r²SCAN+rVV10": [-0.82, 0.46, 8.5, 9.1, 9.5], "optB88-vdW": [-0.7, 0.44, 8.8, 9.3, 9.7], "RPBE": [-0.56, 0.49, 8.2, 8.8, 9.3], "bonds_at_the_saddle": "N–H 1.20 Å, N–H 1.45 Å", "log10_prefactor": 13.2}, {"step": "NH3* + O* → NH2* + OH*", "values": "as above"}, {"step": "NH3* → NH2* + H*", "rev-vdW-DF2": [0.54, 1.65, -2.7, -0.1, 1.8], "r²SCAN+rVV10": [0.36, 1.64, -2.7, 0.0, 1.9], "optB88-vdW": [0.57, 1.69, -3.2, -0.4, 1.5], "RPBE": [0.71, 1.77, -4.1, -1.2, 0.9], "bonds_at_the_saddle": "N–H 1.67 Å", "log10_prefactor": 14.4}], "hfac*": [{"step": "hfac* + O* → CF3C(O)CC(CF3)O* + OH*", "rev-vdW-DF2": [-0.19, 0.71, 6.3, 7.3, 8.1], "r²SCAN+rVV10": [-0.28, 0.77, 5.6, 6.7, 7.6], "optB88-vdW": [-0.12, 0.77, 5.6, 6.8, 7.6], "RPBE": [0.05, 0.87, 4.5, 5.9, 6.8], "bonds_at_the_saddle": "C–H 1.35 Å, H–O 1.30 Å", "log10_prefactor": 13.5}, {"step": "hfac* + NH3* → Hhfac* + NH2*", "rev-vdW-DF2": [0.65, 0.82, 3.8, 5.2, 6.1], "r²SCAN+rVV10": [0.9, 1.0, 1.9, 3.6, 4.7], "optB88-vdW": [0.67, 0.83, 3.7, 5.1, 6.0], "RPBE": [0.33, 0.69, 5.1, 6.3, 7.0], "bonds_at_the_saddle": "N–H 1.60 Å, O–H 1.07 Å", "log10_prefactor": 12.3}, {"step": "hfac* → CF2C(O)CHC(CF3)O* + F*", "rev-vdW-DF2": [0.14, 0.92, 3.3, 4.9, 6.0], "r²SCAN+rVV10": [-0.16, 0.85, 4.0, 5.5, 6.5], "optB88-vdW": [0.12, 0.87, 3.8, 5.3, 6.4], "RPBE": [0.69, 1.33, -1.2, 1.2, 2.9], "bonds_at_the_saddle": "C–F 1.93 Å", "log10_prefactor": 13.0}]}, "the_precursor_alone": {"gases_given_off_less_taken_up_per_nm2": {"Cu(hfac)2(g)": -2.0, "HF(g)": 1.2, "Hhfac(g)": 1.1, "C2H2(g)": 0.13, "H2(g)": 0.056, "C2H4(g)": 0.018}, "left_on_each_nm2": {"CF3C(O)CC(CF3)O*": 2.5, "F*": 0.67, "CCO*": 0.62}, "one_of_its_routes": "Cu(hfac)2(g) → Cu(s) + Hhfac(g) + CF3C(O)CC(CF3)O*", "steps": [{"step": "Cu(hfac)2(g) → Cu(hfac)2*", "values": "as above"}, {"step": "Cu(hfac)2* → Cu(hfac)* + hfac*", "values": "as above"}, {"step": "Cu(hfac)* → Cu* + hfac*", "values": "as above"}, {"step": "hfac* → CF3C(O)CC(CF3)O* + H*", "values": "as above"}, {"step": "hfac* + H* → Hhfac*", "values": "as above"}, {"step": "Hhfac* → Hhfac(g)", "values": "as above"}, {"step": "Cu* → Cu(s)", "values": "as above"}]}, "by_thermodynamics": {"Cu(hfac)2": {"reaction": "Cu(hfac)2(g) → Cu(s) + 11/2 C(s) + 5/2 CF4(g) + 2 CO2(g) + 2 HF(g)", "electronic energy, and free energy at 200, 300 and 400 °C with each gas at 1 bar, in eV": {"rev-vdW-DF2": [-4.89, -8.8, -9.55, -10.29], "r²SCAN+rVV10": [-4.57, -8.49, -9.24, -9.98], "optB88-vdW": [-4.75, -8.67, -9.42, -10.16], "RPBE": [-5.14, -9.05, -9.8, -10.54]}}, "O2": {"reaction": "4 Cu(s) + O2(g) → 2 Cu2O(s)", "electronic energy, and free energy at 200, 300 and 400 °C with each gas at 1 bar, in eV": {"rev-vdW-DF2": [-2.82, -2.08, -1.93, -1.79], "r²SCAN+rVV10": [-2.95, -2.21, -2.06, -1.92], "optB88-vdW": [-3.21, -2.47, -2.33, -2.18], "RPBE": [-1.99, -1.24, -1.1, -0.95]}}, "NH3": {"reaction": "NH3(g) → 3/2 H2(g) + 1/2 N2(g)", "electronic energy, and free energy at 200, 300 and 400 °C with each gas at 1 bar, in eV": {"rev-vdW-DF2": [-0.01, -0.12, -0.24], "r²SCAN+rVV10": [0.99, 0.14, 0.03, -0.09], "optB88-vdW": [0.77, -0.08, -0.19, -0.31], "RPBE": [0.8, -0.05, -0.16, -0.28]}}}, "decomposition_in_the_gas": {"method": "Single points in Gaussian bases in our DFT code, on PBE0-D3(BJ) structures, for the single steps that a search with the learned potential OrbMol-v2 found likeliest. Saddles have transition-state theory's rates, and bonds that break without one a ceiling, from rejoining at every collision. The rates are for 10 Pa of the vapour in 100 Pa of N2, and are forward ones alone, so less is lost where the products rejoin. Surfaces, chains and routes of several steps aren't counted, and can be far faster. Against 5 measured rates of silanes' and aluminium alkyls' eliminations at high pressure, the rates were off by a mean factor of 18.1 in ωB97M-V, 19.8 in PBE0-D3(BJ) and 86.0 in r²SCAN-D4. As free-energy barriers, in ωB97M-V, 8 differences between them of over 0.2 eV (0.68 on average) were 29% off, and 100% had the right sign. So ωB97M-V missed our pass mark (tenfold, with differences under 50% off and 85% right in sign). No transition metal's rate was checked, nor the slowing at low pressure. These rates aren't in the simulation.", "Cu(hfac)2": {"fastest_at_400_°C": "Cu(hfac)2 → Cu(hfac) + hfac", "log10 of a ceiling on the calculated channels' forward rate per second at 200, 300 and 400 °C": {"ωB97M-V": [-12.0, -6.1, -2.0], "PBE0-D3(BJ)": [-12.3, -6.5, -2.4], "r²SCAN-D4": [-9.9, -5.6, -2.3], "ωB97M(2)": [-8.6, -3.4, 0.3]}}, "O2": {"fastest_at_400_°C": "O2 → 2 O", "log10 of a ceiling on the calculated channels' forward rate per second at 200, 300 and 400 °C": {"ωB97M-V": [-48.3, -38.7, -32.0], "PBE0-D3(BJ)": [-49.1, -39.4, -32.5], "r²SCAN-D4": [-51.4, -41.2, -34.1], "ωB97M(2)": [-47.9, -38.4, -31.7], "CCSD(T)": [-45.8, -36.6, -30.2]}}, "NH3": {"fastest_at_400_°C": "NH3 → NH2 + H", "log10 of a ceiling on the calculated channels' forward rate per second at 200, 300 and 400 °C": {"ωB97M-V": [-38.2, -29.6, -23.6], "PBE0-D3(BJ)": [-36.8, -28.6, -22.7], "r²SCAN-D4": [-36.3, -28.1, -22.3], "ωB97M(2)": [-38.4, -29.8, -23.8], "CCSD(T)": [-37.9, -29.4, -23.5]}}}}, "simulated_growth": {"about": "Simulated every 25 °C. Growth is the metal's atoms a nm² in the last cycle, and counts from 0.15. It's unlimited, as in chemical vapour deposition, if it's over 30 or if a dose of the precursor by itself still deposits over a quarter as much after 200 to 1,900 s of it, on the shared steps, which lack any traps or routes that this cycle's add. That deposit may then still be changing, by tenfold or more. What one reactant deposits otherwise is named at about that share, and etching is a net loss of the metal. Such rates assume an endless supply of gas. Self-limited growth needn't be saturated, since the cycle may clear the residues that stop a reactant by itself. A window is where growth is self-limited, the metal's share of the deposit is within 9 at.% of the film's, the precursor doesn't go on depositing with its residues, and no foreign solid is named. One is named only if it's favoured at the end of every dose (in unlimited growth, of the precursor's), among the elements and the incomplete set of compounds, nearly all binary, that were calculated. The face also has to hold over one atom a nm² of each of its foreign elements, even if only in whole ligands, so a solid may be favoured within a window too. Of several, the one that gains most for each of its atoms is named, though another may be more stable. Where the cycles swing, and no solid passes that test in all of them, one that passes it in over half of them is named. Wherever growth passed those tests as self-limited, up to five cycles were also run with the precursor's dose 100 times as long, and likewise with that of any co-reactant with Al or Zn. The precursor's part of a deposit is its metal, and that co-reactant's is all the rest. Unless that part was then under 4.5 atoms a nm², or under 7.5 times the usual growth, whole runs followed with the dose 10 and 100 times as long, and one that swings gives its mean. A rise from one length to the next is steep if each usual dose's length adds over 0.15 atoms a nm², and over a quarter of the usual growth. Growth doesn't count as self-limited where that part passes 45 atoms a nm² (80 for the precursor on a metal, with a co-reactant of Si or B, or with one of Al or Zn where the precursor alone deposits under 0.15) with or after a steep rise, even if it then levels off. Where the hundredfold dose gave under 45, but over 13.5 and over 22.5 times the usual growth, a dose 1,000 times as long was run too, which counts only if its own rise is steep. All those runs start from the clean face, which a longer dose can poison sooner, so a rise can be missed. All four functionals put every checked deposition from a halide, a carbonyl or RuO4 too far uphill, by about half of its enthalpy's mean size, so a lack of growth, or etching, may be false even where they agree.", "doubt": "As the precursor lands, a ligand already lets go of much of its hold on the metal, so its binding includes that, and its first barriers aren't those of the whole molecule. Whether a search finds such a form is partly chance, and can make similar precursors' binding differ by over 2 eV. The precursor's carbon has no sink in the model's main runs, so any that stays shuts the face, and limits the growth by assumption. A lack of deposition by the precursor alone, or a window's upper end, is therefore no sign that it's stable. In the other limit, if its carbon can also become graphite with no barrier, which may be too easy, the precursor alone still stops up to 650 °C in rev-vdW-DF2. Other residues, or fragments that don't reach bare C, can still shut the face, so that is no sign of stability either. Such swings need the model's uniform layer, and may not be real. Near or below the simulated amounts of NH* and O*, DFT's layers rebuild the face or react, so their saturation is unsure, and a real face may go on reacting.", "rev-vdW-DF2": {"outcomes": {"50 to 175 °C": "no growth of Cu, with solid C favoured", "200 °C": "no growth of Cu", "225 to 375 °C": "self-limited growth, with solid C favoured", "400 to 650 °C": "self-limited growth"}, "°C": [100, 150, 200, 250], "Cu in a cycle": [0.011, 0, 0.032, 1.6, 1.9], "Cu from the precursor alone, with no sink for its carbon": [0, 0, 0, 0, 0, 0, 0], "Cu from the precursor alone, if its residues can form solids, and its carbon graphite, with no barrier": [0, 0, 0, 0, 0, 0, 0], "still_changing_in_the_last_cycle": "125, 200 and 250 to 275 °C", "earlier_cycles_that_did_grow_where_the_last_doesn't,_if_ten_or_more": {"150 °C": 18, "175 °C": 17, "200 °C": 25}, "C left in broken ligands by its first dose": [3.1, 10, 14, 14, 14, 14, 14], "at_200_°C_where_the_cycles_give_no_growth": {"left_on_each_nm2": {"CF3C(O)O*": 4.2, "N*": 0.82}, "most_limiting_step": "CF2C(O)O* → CFC(O)O* + F*, in the dose and purge of O2. Its barrier on the bare face is 0.70 eV. Made ten times faster both ways, it raises the growth a few cycles later from 0.023 to 0.05, the most of 63 tried that pile up no residue. Over the last 20 of 200 more cycles the mean growth is 0.11 with that haste, and 0.013 without."}}, "r²SCAN+rVV10": {"outcomes": {"50 to 200 °C": "no growth of Cu, with solid C favoured", "225 to 275 °C": "self-limited growth, with solid C favoured", "300 °C": "self-limited growth", "325 °C": "self-limited growth, with solid C favoured", "350 to 650 °C": "self-limited growth"}, "°C": [100, 150, 200, 250], "Cu in a cycle": [0, 0.91], "Cu from the precursor alone, with no sink for its carbon": [0, 0, 0, 0, 0, 0, 0], "Cu from the precursor alone, if its residues can form solids, and its carbon graphite, with no barrier": [0, 0, 0, 0, 0, 0, 0], "where_the_layer_swings_from_cycle_to_cycle_so_that_the_last_ones'_mean_is_given": "200 to 300 °C", "C left in broken ligands by its first dose": [3.9, 11, 14, 14, 12, 11, 10]}, "optB88-vdW": {"outcomes": {"50 to 150 °C": "no growth of Cu, with solid C favoured", "175 °C": "self-limited growth, with solid C favoured", "225 to 375 °C": "self-limited growth, with solid C favoured", "400 to 650 °C": "self-limited growth"}, "°C": [100, 150, 200, 250], "Cu in a cycle": [0, 0.043, 1.6, 1.7], "Cu from the precursor alone, with no sink for its carbon": [0, 0, 0, 0, 0, 0, 0], "Cu from the precursor alone, if its residues can form solids, and its carbon graphite, with no barrier": [0, 0, 0, 0, 0, 0, 0], "still_changing_in_the_last_cycle": "225 to 325 °C", "C left in broken ligands by its first dose": [0.4, 4.8, 12, 14, 14, 14, 13]}, "RPBE": {"outcomes": {"50 to 175 °C": "no growth of Cu, with solid Cu2O favoured", "200 to 650 °C": "no growth of Cu"}, "°C": [100, 150, 200, 250], "Cu in a cycle": [0, 0, 0, 0, 0, 0, 0], "Cu from the precursor alone, with no sink for its carbon": [0, 0, 0, 0, 0, 0, 0], "Cu from the precursor alone, if its residues can form solids, and its carbon graphite, with no barrier": [0, 0, 0, 0, 0, 0, 0], "C left in broken ligands by its first dose": [0, 0, 0, 0, 0, 0, 0], "at_400_°C_where_the_cycles_give_no_growth": {"left_on_each_nm2": {}, "most_limiting_step": "hfac* → CF3C(O)CC(CF3)O* + H*, in the dose and purge of Cu(hfac)2. Its barrier on the bare face is 1.30 eV. Made ten times faster both ways, it raises the growth a few cycles later from 5.2e-05 to 0.0002, the most of 72 tried that pile up no residue. Over the last 20 of 200 more cycles the mean growth is 0.0002 with that haste, and 5.2e-05 without."}}, "rev-vdW-DF2, if every adsorbate crowds every other": {"50 to 250 °C": "no growth of Cu, with solid C favoured", "275 to 325 °C": "self-limited growth, with solid C favoured", "350 to 650 °C": "self-limited growth"}}, "one_simulated_cycle": {"about": "Only the largest amounts are given.", "doses": [{"dose": "Cu(hfac)2", "gases_given_off_less_taken_up": {"Cu(hfac)2(g)": -1.9, "Hhfac(g)": 1.1, "HF(g)": 1.0, "C2H2(g)": 0.099, "H2(g)": 0.06, "C2H4(g)": 0.013}, "left_after_its_purge": {"CF3C(O)CC(CF3)O*": 2.3, "F*": 0.71, "CCO*": 0.69, "CN*": 0.17, "CHC(CF3)O*": 0.14, "N*": 0.068}}, {"dose": "O2", "gases_given_off_less_taken_up": {"O2(g)": -9.7, "CO2(g)": 6.8, "CO(g)": 1.2, "CF2O(g)": 0.39, "HF(g)": 0.14, "NO(g)": 0.026, "N2(g)": 0.022}, "left_after_its_purge": {"F*": 8.2, "O*": 7.6, "CF3C(O)CC(CF3)O*": 0.95, "CN*": 0.18}}, {"dose": "NH3", "gases_given_off_less_taken_up": {"HF(g)": 14, "NH3(g)": -7.7, "CO2(g)": 3.8, "NHNH(g)": 2.3, "H2O(g)": 1.7, "N2(g)": 1.3, "HCN(g)": 0.22}, "left_after_its_purge": {"CN*": 0.18, "CCO*": 0.11, "N*": 0.068}}]}, "simulated_window_up_to_400_°C": {"RPBE": "none", "rev-vdW-DF2, if every adsorbate crowds every other": "350 to 400 °C", "caveat": "Within rev-vdW-DF2's window, a long dose of the precursor by itself favours solid C. It might go on decomposing on that solid, which the model can't show, so a real window may end far lower.", "solids_within_a_cycle": "The model keeps such atoms on top, for another dose to remove, so a real film may be less pure, or that solid.", "self-limited growth, without the window's other conditions": {"RPBE": "none"}}}